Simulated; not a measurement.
{"step": "TiHF3* → TiF3* + H*", "face": "Al₃Ti(110)", "about": "Part of a network of reactions for the thermal atomic layer deposition of Al3Ti on itself. The slab was cut from the crystal at rev-vdW-DF2's lattice (a = 3.833, c = 8.610 Å), and is 8.1 Å thick, with its lowest 57% of atoms held and Al outermost. In rev-vdW-DF2 it had the lowest surface energy of 23 endings of 9 low-index faces that aren't polar, each in its smallest cell, at chemical potentials midway between those of the film's equilibria with its two neighbouring solids. In rev-vdW-DF2's tests of this slab with Cl, CO and an adatom, a finer k-mesh than the energies' moved an energy of adsorption by up to 0.03 eV (1.9%), a wider cell (where the site was the same) by 0.007 eV (0.5%), and more held layers by 0.07 eV (4.5%), where the percentages are of those energies' mean size.", "method": "Plane-wave PAW DFT in our DFT code. rev-vdW-DF2 made the structures and vibrations, from starts that learned potentials proposed, and r²SCAN+rVV10, optB88-vdW and RPBE are single points on those structures. optB88-vdW is close kin to rev-vdW-DF2, so their agreement shows little, and RPBE has no dispersion, so it binds large fragments too weakly. A star marks what is adsorbed. Each fragment is alone in its cell on a clean face, where a film that grows is crowded and rough. Energies are electronic, with no zero-point energy unless they say so. The slab is Al66Ti18, with its lowest 48 atoms held, in a cell of 1.40 nm² by 25 Å, with a dipole correction. Its k-mesh is 2×2 shifted for structures and 3×3 shifted for energies, which are extrapolated from a Gaussian smearing of 0.2 eV. Each energy had a search for lower electronic states. rev-vdW-DF2's also tested for a magnet, and the other methods have spin only where it found one. Wavenumbers are with the slab held still, so by the reduced mass the stretch of a bond to one of its atoms is too low, by up to about half where that atom is much the lighter. Reactants and products are each at their lowest found, and apart, from runs that aren't among those timed here. Atoms count as bonded within 1.22 times the sum of their covalent radii plus 0.1 Å, and hollows of different stacking aren't told apart.", "search": "The learned potential PET-MAD began 18 scans and 40 guesses with the bonds half made, and refined the lowest, which it also tried at 24 other places. Another learned potential climbed from 32 copies of the lowest tops. DFT tried 1 of the lowest paths, and a lower one may exist. Moves between sites and conformers are taken to be faster than the step. One calculator jumped between all these structures, which is the likely cause of any warning on its trajectory's energy.", "known_errors": ["Against 15 barriers of small molecules on Ru, Rh, Ir and NiAl, derived from measurements (three are those of functionals that match molecular beams, one of them RPBE), the mean absolute error was 0.41 eV (46% of the mean size) in rev-vdW-DF2, 0.50 (55%) in r²SCAN+rVV10, 0.35 (39%) in optB88-vdW and 0.16 (18%) in RPBE. On average rev-vdW-DF2 put the 7 from the gas 0.56 eV (77%) too low, the 5 splittings on the surface 0.29 eV (31%) too low and the 3 recombinations 0.28 eV (22%) too high. In rev-vdW-DF2, 29 differences between them of over 0.2 eV (0.87 on average) were 58% off, and 86% had the right sign. So rev-vdW-DF2 missed our pass mark (0.2 eV and 25%, with differences under 50% off and 85% right in sign). RPBE met it. Trends between faces are barely tested. No measured case had a halogen, a precursor or a large ligand, or was on Mo or a silicide.", "In all 26 whole reactions that were checked against tabulated enthalpies (of metal halides, carbonyls and RuO₄), all four methods put the way from the gaseous precursor to the film too far uphill, by a mean 1.6 to 1.9 eV a molecule (47% to 57% of the mean size). Their spread doesn't show this error, and how it's shared among the steps is unknown.", "A random 162 steps were searched again on PET-MAD alone, about three times as hard and from another seed. In rev-vdW-DF2 its top was over 0.1 eV lower (about 14% of a typical barrier) in 24, and that much higher in 11. Only 10 of the lower ones were converged saddles that lead to the products, and those were at most 0.5 eV lower.", "As a test of the program alone, VASP made r²SCAN+rVV10 single points on the same structures for 1099 steps of smaller fragments without spin. Its barriers differed from our DFT code's by a mean 0.004 eV (0.6% of their mean size), and by at most 0.03."], "outcome": "The top is a saddle that was converged on DFT's forces, with a negative curvature along its mode. DFT relaxations from its two sides gave the structures before and after it. Those could stop at 0.05 eV/Å, so either may be a shelf and no true minimum.", "top_above_the_reactants_eV": {"rev-vdW-DF2": 0.87, "r²SCAN+rVV10": 0.94, "optB88-vdW": 0.89, "RPBE": 0.83, "range": "0.11 eV, 12% of their mean size (0.07 eV without RPBE)"}, "reaction_energy_eV": {"rev-vdW-DF2": 0.52, "r²SCAN+rVV10": 0.43, "optB88-vdW": 0.55, "RPBE": 0.53, "range": "0.12 eV, 24% of their mean size (0.12 eV without RPBE)", "signs": "agree"}, "rates": {"about": "By transition-state theory, at kT/h over the highest in free energy of the top and the two sides, with no tunnelling, diffusion or count of equivalent paths. Where two fragments meet, a constant is per site, and is to be multiplied by both coverages. The adsorbate's atoms vibrate harmonically on a rigid slab, with imaginary modes and those under 50 cm⁻¹ raised to that, which understates the entropy of what is loosely bound.", "°C": [200, 300, 400], "forward": {"rev-vdW-DF2_zero_point_change_to_the_top_eV": -0.09, "rev-vdW-DF2_prefactor_over_the_top_at_300_°C_per_s": "2.2e+13", "log10_rate_constant_per_s": {"rev-vdW-DF2": [5.0, 6.5, 7.6], "r²SCAN+rVV10": [4.2, 5.8, 7.0], "optB88-vdW": [4.7, 6.3, 7.4], "RPBE": [5.3, 6.8, 7.8], "range": [1.1, 1.0, 0.8], "range_without_RPBE": [0.8, 0.7, 0.6]}}, "backward": {"rev-vdW-DF2_zero_point_change_to_the_top_eV": -0.06, "rev-vdW-DF2_prefactor_over_the_top_at_300_°C_per_s": "1.2e+13", "log10_rate_constant_per_s": {"rev-vdW-DF2": [9.9, 10.5, 10.9], "r²SCAN+rVV10": [8.2, 9.1, 9.7], "optB88-vdW": [10.0, 10.6, 11.0], "RPBE": [10.4, 10.9, 11.3], "range": [2.2, 1.8, 1.6], "range_without_RPBE": [1.8, 1.5, 1.3]}}}, "in_rev-vdW-DF2": {"apart": {"TiHF3*": "Ti to 4 Al and 1 Ti; F to 1 Al (×3); H to 1 Al", "TiF3*": "Ti to 4 Al and 1 Ti; F to 1 Al (×3)", "H*": "H to 2 Al and 1 Ti"}, "along_the_path": {"before": {"eV_against_the_top_on_the_structures_mesh": -0.85, "parting_Ti1–H5_Å": 1.87, "bonded": "Ti to 4 Al and 1 Ti; F to 1 Al (×3); H to 1 Al"}, "top": {"eV_against_the_top_on_the_structures_mesh": 0.0, "parting_Ti1–H5_Å": 3.09, "bonded": "Ti to 4 Al and 1 Ti; F to 1 Al (×3); H to 2 Al"}, "after": {"eV_against_the_top_on_the_structures_mesh": -0.01, "parting_Ti1–H5_Å": 3.38, "bonded": "Ti to 4 Al and 1 Ti; F to 1 Al (×3); H to 2 Al"}}, "at_the_top": {"bonds_to_the_slab_Å": {"Ti1–Ti(s)": [2.59], "Ti1–Al(s)": [2.82, 2.83, 2.86, 2.94], "F2–Al(s)": [1.87], "F3–Al(s)": [1.89], "F4–Al(s)": [1.91], "H5–Al(s)": [1.74, 2.0]}, "own_bonds_Å": {"Ti1–F2": 2.01, "Ti1–F3": 1.99, "Ti1–F4": 1.96}, "bader_charge_e": -2.2, "bader_charges_e": {"Ti1": 1.18, "F2": -0.85, "F3": -0.86, "F4": -0.84, "H5": -0.82}, "work_function_eV": {"clean": 4.3, "with_it": 4.37}, "d_band_centre_of_the_bonded_atoms_when_clean_eV": 1.23, "largest_move_of_a_slab_atom_Å": 0.14, "wavenumbers_cm-1": "372i 113 122 143 150 196 207 273 286 312 410 426 445 484 1270", "structure_Å": "Ti1 0.00 0.00 1.30; F2 -1.30 1.44 1.82; F3 -1.20 -1.48 1.87; F4 1.39 1.30 1.79; H5 2.51 -1.80 1.23; Ti(s) 0.01 -0.04 -1.29; Al(s) 1.45 2.08 0.06; Al(s) -1.38 -2.22 0.13; Al(s) -1.41 2.11 0.08; Al(s) 1.38 -2.23 -0.03; Al(s) 4.06 -2.18 0.02"}}, "doubts": ["Some of these results are doubtful; see the notes after them."], "notes_on_the_results": {"doubts": ["TiF3* has a moment in r²SCAN+rVV10 that differs from rev-vdW-DF2's by over 2 μB, so that energy may include the slab's own magnetism."]}, "run_times": ["a search for a fragment's poses with the learned potential PET-MAD (89 atoms): 1,237 s on 16 vCPUs (Intel Xeon).", "a search for a step's saddles with the learned potential PET-MAD (89 atoms): 583 s on 16 vCPUs (AMD EPYC).", "rev-vdW-DF2 search for a saddle and its ends in our DFT code, with the learned potential PET-MAD choosing the steps (89 atoms): 228 s on 16 vCPUs (AMD EPYC).", "rev-vdW-DF2 relaxation of a slab in our DFT code (84 atoms): 22 s on 16 vCPUs (AMD EPYC).", "rev-vdW-DF2 single point on a slab in our DFT code, with a search for lower electronic states, 3 runs (84 to 89 atoms): 16 to 453 s each on 16 vCPUs (AMD EPYC, Intel Xeon).", "r²SCAN+rVV10 single point on a slab in our DFT code, with a search for lower electronic states, 2 runs (84 to 89 atoms): 87 to 126 s each on 16 vCPUs (AMD EPYC).", "optB88-vdW single point on a slab in our DFT code, with a search for lower electronic states, 2 runs (84 to 89 atoms): 23 to 94 s each on 16 vCPUs (AMD EPYC, Intel Xeon).", "RPBE single point on a slab in our DFT code, with a search for lower electronic states, 2 runs (84 to 89 atoms): 21 to 30 s each on 16 vCPUs (AMD EPYC).", "searches for saddles and their ends with a learned potential, and not DFT (89 atoms): 7 s on one shared H100.", "rev-vdW-DF2 force constants of an adsorbate by finite differences in our DFT code (89 atoms): 432 s on 16 vCPUs (Intel Xeon)."]}